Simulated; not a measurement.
{"formula": "VFe3Co", "space_group": "P2_1/m", "property": "plasma frequency and Fermi velocity", "method": {"name": "r²SCAN", "program": "The DFT code and BoltzTraP2 26.3.1", "known_error": "In our tests on 28 metals, its plasma frequencies missed the measured ones by 13% in the median and were mostly too high, most of all in the magnets Fe and FeSn, at 1.7 and 2.6 times the measured."}, "notes": ["BoltzTraP2 interpolated the bands from 1240 irreducible k-points. The sums over the Fermi surface are at 300 K, without spin–orbit coupling. The plasma frequency is Drude's, unscreened. All electrons are taken to have one mean free path λ, which isn't calculated. Correlations that make electrons heavier are left out.", "These are the figures of the magnetic order that is given, and can change much with that order.", "The remaining notes are on the crystal's structure and ground state.", "r²SCAN puts the magnetic metals Cr, Fe and Co too low in energy beside many of their compounds, so one that has been made can seem unstable, most of all where that element is among its competing phases.", "r²SCAN can give a metal moments that are too large, or that the real one lacks, and can choose the wrong order."], "values": {"plasma_frequency_eV": 3.95, "rms_fermi_velocity_1e5_m_per_s": 3.87, "resistivity_times_mean_free_path_1e-16_ohm_m2": 13.0, "lowest_plasma_frequency_eV": 3.6, "highest_plasma_frequency_eV": 4.16, "resistivity_times_mean_free_path_along_best_axis_1e-16_ohm_m2": 11.9, "resistivity_times_mean_free_path_along_worst_axis_1e-16_ohm_m2": 15.1, "spin_polarisation_of_current_percent": -13}, "structure": {"cell": {"a": 4.753, "b": 4.078, "c": 6.294, "beta": 102.69}, "sites": [["V", "2e", 0.0522, 0.25, 0.3447], ["Fe", "2e", 0.2563, 0.25, 0.7542], ["Fe", "2e", 0.6502, 0.25, 0.5475], ["Fe", "2e", 0.8439, 0.25, 0.9479], ["Co", "2e", 0.452, 0.25, 0.1469]], "relaxed_in": "r²SCAN", "starting_structure": "a calculated one from the Alexandria database"}, "ground_state": {"method": "r²SCAN", "program": "dft", "energy_above_hull_meV_per_atom": 35, "magnetic_order": "ferrimagnetic"}, "notes_on_the_results": {"notes": ["The plasma frequency is 4.16 eV along b, 4.06 at 24° from [101] and 3.60 at 8° from [10−1], with a root mean square of 3.95.", "The resistivity times λ is 11.9 × 10⁻¹⁶ Ω m² along b, 12.3 at 20° from the normal to the bc plane and 15.1 at 20° from c, with a harmonic mean of 13.0.", "The mean plasma frequency is 2.61 eV for the majority spin and 2.96 eV for the minority spin, which add in squares. In these sums the two spins have 0.23 and 0.24 states per eV and atom, with root-mean-square velocities of 3.67 and 4.06 × 10⁵ m/s. With one relaxation time, the current's spin polarisation is 13%, in favour of the minority spin."]}, "run_times": {"this_property": ["r²SCAN single point with band energies, 8 runs (10 atoms, 756 k-points, spin-polarised): from 24 s (bands at 184 k-points) to 92 s (bands at 320 k-points) on 16 vCPUs, summing to 6.5 min.", "BoltzTraP2, band interpolation and Boltzmann transport, 3 runs (10 atoms, 12 bands): from 5 s (184 irreducible k-points) to 10 s (1,240 irreducible k-points) on 4 vCPUs (AMD EPYC), summing to 20 s.", "Together these used 1.7 vCPU-hours."]}}